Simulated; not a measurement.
{"formula": "MnPd", "space_group": "P4/mmm", "property": "relaxed structure and ground state", "method": {"name": "vdW-DF2", "program": "VASP 6.6.1", "in_general": "The crystal is relaxed with density functional theory in VASP, a plane-wave PAW code, using vdW-DF2, a nonlocal van der Waals functional, with spin. DFT starts from a learned potential's guess (PET-MAD or PET-OMat) where that lies near the starting structure, and from the starting structure too where the guess goes far. A few collinear magnetic orders are tried wherever a moment survives, and the relaxation keeps the starting symmetry unless such an order lowers it. All this is at 0 K, for perfectly ordered crystals, without zero-point energy, spin–orbit coupling or a Hubbard U. VASP gives the energies, forces and stresses, and our own optimiser moves the atoms and the cell, with the stress corrected for the finite cutoff.", "caveats": ["This functional's exchange is a GGA's, which makes a magnetic insulator's gap far too narrow, or closes it. In our test rev-vdW-DF2 gave NiCl₂ 1.0 eV, where HSE06 gave 4.2."]}, "notes": ["This functional's exchange is a GGA's, which makes a magnetic insulator's gap far too narrow, or closes it. In our test rev-vdW-DF2 gave NiCl₂ 1.0 eV, where HSE06 gave 4.2."], "structure": {"cell": {"a": 2.908, "c": 3.764}, "sites": [["Mn", "1a", 0, 0, 0], ["Pd", "1d", 0.5, 0.5, 0.5]], "relaxed_in": "vdW-DF2", "starting_structure": "a calculated one from the Materials Project", "before_relaxation": {"space_group": "Pm-3m", "cell": {"a": 3.11}, "sites": [["Mn", "1a", 0, 0, 0], ["Pd", "1b", 0.5, 0.5, 0.5]]}}, "values": {"volume_Å3_per_atom": 15.92, "density_g_per_cm3": 8.42, "formation_energy_eV_per_atom": -0.272, "band_gap_eV": 0.0, "magnetic_order": "antiferromagnetic", "net_spin_moment_μB_per_formula_unit": 0.0, "largest_atomic_spin_moment_μB": 3.85}, "measured": ["Measured at an unlisted temperature: a = 2.877 Å and c = 3.585 Å (Philosophical Magazine, Serie 8 16, 1063, 1967; COD 1522067). The relaxed volume is 7.3% larger."], "notes_on_the_results": {"notes": ["Relaxed MnPd: space group P4/mmm, 2 atoms in the primitive cell, 15.92 Å³ per atom, 8.42 g/cm³", "The crystal began in space group Pm-3m with 2 atoms in the primitive cell, and lost some of that symmetry.", "Neighbours: Mn has 8 Pd at 2.79 Å and 4 Mn at 2.91 Å [cuboctahedron]. Pd has 8 Mn at 2.79 Å and 4 Pd at 2.91 Å [cuboctahedron].", "Formation energy: −0.272 eV per atom, from antiferromagnetic γ-Mn (space group I4/mmm, not its usual form) and fcc Pd (space group Fm-3m, ferromagnetic in vdW-DF2, unlike the real metal).", "Magnetism: antiferromagnetic, with no net moment. Spins are opposed in all of the Mn–Mn pairs at 2.91 Å and in none at 3.76 Å. The spins form alternating (110) layers, 2.1 Å apart. The moments within atomic spheres, whose radii are about 0.4 of each atom's shortest bond and so grow with it, are Mn ±3.85 μB.", "This is the lowest state found from six collinear starts. On the structure relaxed from parallel spins, rougher runs with fewer k-points give the states these energies in meV per Mn, by the share of Mn–Mn pairs that are opposed: all at 3.21 Å, −35; 1/3 at 3.21 Å, −17.0; this order (2/3 at 3.21 Å), −8.9; parallel, 0. With each relaxed and with the full k-points, this state lies 168 meV per Mn below parallel spins. The order that is lowest in the list was relaxed too, and ended clearly higher. The list leaves out further states, from +13.1 up.", "This order ends lower than in the list, after a relaxation that strains the crystal by up to 15.9%.", "Band gap (vdW-DF2): none, so it is a metal. Its electrons could fill whole bands, but these overlap the next by at least 1.02 eV. The density of states at the Fermi level, averaged over about 0.1 eV, is 0.26 per eV per atom."]}, "run_times": {"this_calculation": ["VASP, vdW-DF2 single point, 10 runs (spin-polarised, light settings): from 20 s (2 atoms, 128 k-points) to 3.6 min (8 atoms, 432 k-points) on 16 vCPUs, summing to 9.0 min.", "The learned potential PET-OMat, finite-difference Hessian to precondition DFT's relaxation, 6 runs: from 7 s (2 atoms) to 8 s (4 atoms) on 4 vCPUs (AMD EPYC), summing to 46 s.", "VASP, vdW-DF2 relaxation, 6 runs (spin-polarised): from 68 s (2 atoms, 1,458 k-points, 3 steps) to 5.7 min (4 atoms, 1,620 k-points, 3 steps) on 16 vCPUs (AMD EPYC), summing to 22 min.", "VASP, vdW-DF2 single point with band energies (4 atoms, 1,620 k-points, bands at 183 k-points, spin-polarised): 2.7 min on 16 vCPUs (AMD EPYC).", "Together these used 9.0 vCPU-hours."]}}